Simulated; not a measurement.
{"formula": "K3Au3Sb2", "space_group": "R-3m", "property": "dielectric response", "method": {"name": "r²SCAN perturbation theory for the field, and r²SCAN+rVV10 finite displacements for the vibrations, at 0 K", "program": "dft", "known_error": "In our tests against measurements, in r²SCAN, electronic permittivities over 5, in transition metals' compounds, were typically 16% too high (12 crystals), and static ones under 20 in those compounds were 13% off (10, mostly measured at room temperature)."}, "notes": ["In our tests on crystals that have gaps under 1.5 eV and no Pb or Bi, the electronic permittivity was up to 40% off.", "The indices and the reflectance, at normal incidence, hold well below the gap and above the vibrations, and the polarisability is by Clausius and Mossotti's relation. A single permittivity is a mean over directions, and the single index and the reflectance follow from the mean electronic permittivity. The principal indices are listed lowest first, and the birefringence is their spread.", "Tensors have x along a and y in the plane of a and b, and a Born tensor is that of the atom at its site's listed position, with a row for each direction of the field. An element's sites are numbered in the structure's order.", "The listed frequencies are harmonic, at Γ and transverse, with each degenerate set given once. Stability away from Γ wasn't calculated.", "The values leave out spin–orbit coupling.", "The remaining notes are on the crystal's structure and ground state.", "Without spin–orbit coupling, a narrow gap in r²SCAN+rVV10 of a compound of Sb, Te, Hg or Tl can be too wide as well as too narrow.", "With spin–orbit coupling a gap in r²SCAN+rVV10 is usually too narrow, so it needn't be nearer the real one than the gap without."], "caution": "Some of these results are doubtful; see the notes after them.", "values": {"static_permittivity": 15.4, "electronic_permittivity": 9.83, "ionic_permittivity": 5.58, "refractive_index": 3.14, "principal_refractive_indices": [2.885, 3.253, 3.253], "birefringence": 0.368, "reflectance_below_the_gap": 0.267, "electronic_polarisability_Å3_per_formula_unit": 42.0, "static_permittivity_tensor": [[14.5, 0, 0], [0, 14.5, 0], [0, 0, 17.3]], "electronic_permittivity_tensor": [[10.6, 0, 0], [0, 10.6, 0], [0, 0, 8.33]], "born_charges_e": [{"site": "K1", "mean": 1.36, "tensor": [[1.22, 0, 0], [0, 1.22, 0], [0, 0, 1.65]]}, {"site": "K2", "mean": 1.11, "tensor": [[1.12, 0, 0], [0, 1.12, 0], [0, 0, 1.1]]}, {"site": "Au", "mean": 0.27, "tensor": [[-0.68, 0, 0], [0, 0.91, 2.05], [0, 0.33, 0.58]]}, {"site": "Sb", "mean": -2.2, "tensor": [[-1.9, 0, 0], [0, -1.9, 0], [0, 0, -2.79]]}], "infrared_active_frequencies_cm-1": [36, 53, 55, 62, 84, 108, 122, 152, 191], "permittivity_that_each_adds": [0.64, 0.39, 2.05, 0.13, 0.94, 0.35, 0.07, 0.83, 0.19], "other_optical_frequencies_cm-1": [52, 91, 132, 134, 170], "highest_polar_longitudinal_frequency_cm-1": 198}, "structure": {"cell": {"a": 6.154, "c": 21.542}, "sites": [["K", "3a", 0, 0, 0], ["K", "6c", 0, 0, 0.4204], ["Au", "9d", 0.5, 0, 0.5], ["Sb", "6c", 0, 0, 0.2599]], "relaxed_in": "r²SCAN+rVV10", "starting_structure": "a measured one from the Crystallography Open Database"}, "ground_state": {"method": "r²SCAN+rVV10", "program": "dft", "energy_above_hull_meV_per_atom": 0, "magnetic_order": "none"}, "notes_on_the_results": {"notes": ["The least direct gap is only 1.12 eV in r²SCAN+rVV10, whose gaps are usually too narrow, so the electronic permittivity and the figures that grow with it may be too large. In our tests r²SCAN's ε∞ was 7% above measurement in GaAs, but 29% in Cu₂O, whose band edge has d states.", "Of the 5.58 that the ions add to the mean permittivity, 2.05 comes from the vibration at 55 cm⁻¹ (kinetic energy 48% K, 35% Au and 18% Sb), 0.94 from that at 84 cm⁻¹ (86% K and 11% Au) and 0.83 from that at 152 cm⁻¹ (45% Sb, 44% Au and 11% K). The lowest vibration that adds 0.1 or more is at 36 cm⁻¹ (97% Au), and adds 0.64. The polar vibrations' mean frequency, weighted by what each adds and taken over inverse squares, is 60 cm⁻¹.", "The lowest optical vibration's kinetic energy is 97% Au, and the highest one's 51% Au and 49% Sb.", "The structure's symmetry forbids piezoelectricity."]}, "run_times": {"this_property": ["r²SCAN+rVV10 finite-difference Γ-point phonons with their ground state (8 atoms, 108 k-points): 27 s on 16 vCPUs (AMD EPYC).", "r²SCAN DFPT permittivity and Born charges with their ground state (8 atoms, 108 k-points, 7×7×7 k-mesh for the density and further k-points of its own for the field's response): 98 s on 16 vCPUs (AMD EPYC).", "Together these used 33 vCPU-minutes."]}}